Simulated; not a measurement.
{"formula": "GaAlSb2", "space_group": "I-42d", "property": "a calculation that gave no result", "of": {"calculation": "a search for hops in a learned potential", "settings": {"ion": "Sb", "by": "vacancy"}}, "method": {"name": "a search for hops in a learned potential, for the crystal as relaxed in r²SCAN+rVV10", "program": "UPET 0.3.1, and the DFT code"}, "notes": ["The remaining notes are on the crystal's structure and ground state.", "Without spin–orbit coupling, a narrow gap in r²SCAN+rVV10 of a compound of Sb, Te, Hg or Tl can be too wide as well as too narrow.", "With spin–orbit coupling a gap in r²SCAN+rVV10 is usually too narrow, so it needn't be nearer the real one than the gap without."], "structure": {"cell": {"a": 6.141, "c": 12.228}, "sites": [["Ga", "4a", 0, 0, 0], ["Al", "4b", 0, 0, 0.5], ["Sb", "8d", 0.2476, 0.25, 0.125]], "relaxed_in": "r²SCAN+rVV10", "starting_structure": "a calculated one from the Alexandria database"}, "ground_state": {"method": "r²SCAN+rVV10", "program": "dft", "energy_above_hull_meV_per_atom": 3, "magnetic_order": "none"}, "notes_on_the_results": {"notes": ["No barrier is given for Sb by vacancies, since the search in the learned potential failed to reach the saddle of a hop that may decide the barrier, and a second search, in PET-OMat, gave no sound path either. So DFT had no sound path to calculate. The search ran in the learned potential PET-MAD, in a supercell of 64 atoms that repeats every 12.3 Å, with the crystal's lattice held. The vacancy and its saddles were then relaxed again in a cell of 320 atoms (22.9 Å), whose energies are given. The potential has no notion of charge. Energies are counted from the vacancy's lowest form. The lowest hops are one of 4.32 Å along ⟨201⟩, with its saddle at 1.96 eV; one of 4.36 Å along ⟨110⟩, at 2.42 eV; one of 4.32 Å along ⟨110⟩, at 2.46 eV. Of 7 candidate hops, 3 were followed to a saddle. As the potential relaxes them, without DFT, the hops that it followed to a saddle cross the crystal in all three directions at 1.96 eV, which is at best an upper limit. That figure doesn't count as a value. Halfway along, and roughly relaxed by the potential in the smaller cell, one hop whose saddle wasn't reached lies at 1.83 eV. The search broke down there, so that is no result. Its band had its highest image at 1.83 eV when given up, which is no result either. The search was then repeated with PET-OMat as the potential. As the potential relaxes them, without DFT, the hops that it followed to a saddle cross the crystal along a, or along a like direction in a separate row at 1.46 eV, which fails a check and may be far off. That figure doesn't count as a value. Every barrier, place, length and energy here, but the perfect crystal's, comes from structures that the learned potential relaxed and DFT didn't. Fixed settings of the search for hops, unless a run says otherwise: BFGS relaxes the defect's forms to 0.015 eV/Å or for 150 steps, whichever comes first. Each hop is first relaxed halfway along, in up to 5 of the roomiest ways past the atoms in between. Only hops that may bear on a barrier, and a few more, get a band, by one of those ways. Another way gets one only if its middle lies below that band's top, so a lower way can be missed. A band starts with 5 to 9 images between its ends, and has springs of 1 eV/Å² and the improved tangent. FIRE moves it to 0.3 eV/Å or for 25 steps, and then, with its top image climbing and looser limits for the others, to 0.04 eV/Å or for 80 steps. A band that passes a resting place is split there. A top image that hasn't settled is then moved on its own, by BFGS. A hop is given up if its ends relax to other places, if over 0.12 eV/Å is left on its top image, or if an atom jumps over 2.2 Å between images. In a larger cell BFGS relaxes each form and saddle to 0.01 eV/Å or for 110 steps, with a saddle kept from moving along its band. Any band still running 120 minutes into the search is stopped, and so is any relaxation at 180 minutes. Within one search, any second potential only recalculates the energies, with no atom moved, and its figures aren't given here."]}, "run_times": {"this_calculation": ["The learned potential PET-MAD, relaxations and nudged elastic bands for a vacancy's hops, then single points of the smaller cell in PET-OMat (63 atoms, at least 3 paths, minima and saddles relaxed again with 319 atoms): 12 min on 16 vCPUs (AMD EPYC).", "The learned potential PET-OMat, relaxations and nudged elastic bands for a vacancy's hops, then single points of the smaller cell in PET-MAD (63 atoms, at least 6 paths, minima and saddles relaxed again with 319 atoms): 11 min on 16 vCPUs (AMD EPYC).", "Together these used 6.3 vCPU-hours."]}}